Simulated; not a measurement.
{"conductor": "Pt2Al3 (space group P-3m1)", "space_group": "P-3m1 (164)", "shape": "a free-standing (0001) film with both faces ending in Al that, as cut, lies 0.97 Å above the next layer, of Pt", "atoms_in_the_bare_cut's_repeat": "Al18Pt12", "nominal_thickness_nm_at_r²SCAN's_lattice": 3.11, "series": ["The (0001) films of Pt2Al3 (space group P-3m1) with both faces ending in Al that, as cut, lies 0.97 Å above the next layer, of Pt", "Conductors' bare films of about 3 nm in thickness"], "about": "The ballistic conductance counts the channels that are open along the current, with the atoms at rest. It's the most that this perfect periodic structure could pass, with ideal contacts, and isn't a resistivity: a real line conducts far less once it's longer than a mean free path, and roughness can scatter its surface's states most.", "method": "Plane-wave PAW DFT in VASP, in r²SCAN, PBEsol, RPBE and PBEsol+SOC, at 450 eV, with the datasets Al and Pt, about 15 Å of vacuum and no dipole correction. The structure is r²SCAN's, and in PBEsol and RPBE it's scaled evenly to that method's own bulk volume, without being relaxed again. PBEsol+SOC adds spin–orbit coupling to PBEsol's converged potential, without further self-consistency. The self-consistent run, which gives the work function, has a Gaussian smearing of 0.06 eV, and k-points that span 60 Å or more. In its fixed potential we took the bands and their slopes at 52 k-points in r²SCAN. Our own script then continued each level linearly across its cell of that mesh, found the chemical potential at 300 K, and averaged the number of open channels over the electrons' energies. The bulk's values are calculated likewise, along the same direction. The nominal thickness is that of a layer that holds the conductor's atoms at the bulk's mean volume for an atom. The excess energy is at 0 K, over as much of the bulk crystal as its atoms make. 1 fΩ m² is 10⁻¹⁵ Ω m², and one quantum is 77.5 µS.", "structure_found_by": "It's a flat cut through the crystal. It keeps r²SCAN's bulk lattice along its plane, in the shortest repeat. PBEsol relaxed all its atoms, both as cut and from a shaken start with no symmetry. The shaken one ended no lower, to within 9 meV, so r²SCAN then relaxed the other. Longer repeats and other packings weren't searched, so it needn't be the lowest form, and a real film might reconstruct or break up. r²SCAN's relaxation has 0.1 eV of smearing, and k-points that span 40 Å or more. With those it also tried a start with parallel moments and one with mixed signs. No moment of 0.1 μB stayed that lowers the cell by 3 meV, so the final runs start with no spin.", "tests": "Our sums gave free electrons' exact conductance within 1% in one, two and three dimensions, but they can miscount at a node or a small gap, usually upwards, unless the mesh there is very fine. Several metals' bulk conductances are within about 1% of those that a second code, our DFT code, gave by another method, and CoSi's and CuAl2's within 3%. A finer mesh moved most tested bulks' by at most about 1%. In seven films, of Cu, Ru, Mo, NiAl, MoP, CoSi and NbAs, a cutoff of 600 eV, 5 Å more vacuum, denser k-points or a finer mesh for the bands moved r²SCAN's conductance by at most 1.1%, its excess energy by 0.4% and its work function by 0.03 eV (0.7%). ", "lab_check": "The conductance hasn't been checked against measurements. The work functions missed our check, on 24 clean faces of ten elements, in films of 1.5 nm or more, against Derry, Kern and Worth's recommended values (as arXiv:1902.07811 quotes them). On average r²SCAN's were 0.28 eV (5.9%) off, PBEsol's 0.20 eV (4.2%) and RPBE's 0.41 eV (8.7%), mostly too low, where our mark was 5%. Their changes between faces were 38 to 43% off, against a mark of 35%, though about 89% had the right sign.", "results": {"r²SCAN": {"ballistic_conductance_along": {"[11-20]": {"in_quanta_of_2e2_over_h_per_nm_of_width": 19.3, "per_area_of_the_cross_section_per_fOhm_m2": 0.48, "the_bulk's_per_fOhm_m2": 0.484, "over_the_bulk's": 0.993, "quanta_with_the_chemical_potential_shifted_by_eV": {"-0.2": 20.4, "-0.1": 19.9, "+0.1": 18.1, "+0.2": 16.9}}, "[1-100]": {"in_quanta_of_2e2_over_h_per_nm_of_width": 19.1, "per_area_of_the_cross_section_per_fOhm_m2": 0.476, "the_bulk's_per_fOhm_m2": 0.483, "over_the_bulk's": 0.986, "quanta_with_the_chemical_potential_shifted_by_eV": {"-0.2": 20.4, "-0.1": 19.8, "+0.1": 17.9, "+0.2": 16.7}}}, "density_of_states_at_the_chemical_potential_per_eV_and_atom_of_the_conductor": 0.179, "the_bulk's_density_of_states": 0.167, "work_function_eV": 4.32, "excess_energy_eV_per_atom": 0.103, "excess_energy_per_nominal_surface_J_m2": 1.62}, "PBEsol": {"lengths_scaled_by": 0.9989, "ballistic_conductance_along": {"[11-20]": {"in_quanta_of_2e2_over_h_per_nm_of_width": 19.5, "per_area_of_the_cross_section_per_fOhm_m2": 0.486, "the_bulk's_per_fOhm_m2": 0.485, "over_the_bulk's": 1.0, "quanta_with_the_chemical_potential_shifted_by_eV": {"-0.2": 20.5, "-0.1": 20.1, "+0.1": 17.8, "+0.2": 16.6}}, "[1-100]": {"in_quanta_of_2e2_over_h_per_nm_of_width": 19.3, "per_area_of_the_cross_section_per_fOhm_m2": 0.481, "the_bulk's_per_fOhm_m2": 0.486, "over_the_bulk's": 0.989, "quanta_with_the_chemical_potential_shifted_by_eV": {"-0.2": 20.5, "-0.1": 20.0, "+0.1": 17.6, "+0.2": 16.4}}}, "density_of_states_at_the_chemical_potential_per_eV_and_atom_of_the_conductor": 0.196, "the_bulk's_density_of_states": 0.176, "work_function_eV": 4.3, "excess_energy_eV_per_atom": 0.103, "excess_energy_per_nominal_surface_J_m2": 1.61}, "RPBE": {"lengths_scaled_by": 1.0132, "ballistic_conductance_along": {"[11-20]": {"in_quanta_of_2e2_over_h_per_nm_of_width": 19.3, "per_area_of_the_cross_section_per_fOhm_m2": 0.475, "the_bulk's_per_fOhm_m2": 0.474, "over_the_bulk's": 1.0, "quanta_with_the_chemical_potential_shifted_by_eV": {"-0.2": 20.2, "-0.1": 20.0, "+0.1": 17.6, "+0.2": 16.3}}, "[1-100]": {"in_quanta_of_2e2_over_h_per_nm_of_width": 19.1, "per_area_of_the_cross_section_per_fOhm_m2": 0.469, "the_bulk's_per_fOhm_m2": 0.476, "over_the_bulk's": 0.987, "quanta_with_the_chemical_potential_shifted_by_eV": {"-0.2": 20.2, "-0.1": 19.9, "+0.1": 17.3, "+0.2": 16.0}}}, "density_of_states_at_the_chemical_potential_per_eV_and_atom_of_the_conductor": 0.202, "the_bulk's_density_of_states": 0.181, "work_function_eV": 4.16, "excess_energy_eV_per_atom": 0.087, "excess_energy_per_nominal_surface_J_m2": 1.33}, "PBEsol+SOC": {"lengths_scaled_by": 0.9989, "ballistic_conductance_along": {"[11-20]": {"in_quanta_of_2e2_over_h_per_nm_of_width": 19.0, "per_area_of_the_cross_section_per_fOhm_m2": 0.474, "the_bulk's_per_fOhm_m2": 0.478, "over_the_bulk's": 0.992, "quanta_with_the_chemical_potential_shifted_by_eV": {"-0.2": 20.5, "-0.1": 19.8, "+0.1": 17.5, "+0.2": 16.7}}, "[1-100]": {"in_quanta_of_2e2_over_h_per_nm_of_width": 18.7, "per_area_of_the_cross_section_per_fOhm_m2": 0.467, "the_bulk's_per_fOhm_m2": 0.474, "over_the_bulk's": 0.984, "quanta_with_the_chemical_potential_shifted_by_eV": {"-0.2": 20.5, "-0.1": 19.6, "+0.1": 17.1, "+0.2": 16.3}}}, "density_of_states_at_the_chemical_potential_per_eV_and_atom_of_the_conductor": 0.202, "the_bulk's_density_of_states": 0.178}}, "agreement_on_the_conductance_per_area": {"[11-20]": {"range_across_methods_as_percent_of_their_mean": 3, "it_is": "within 3% of the bulk's in at least one method"}, "[1-100]": {"range_across_methods_as_percent_of_their_mean": 3, "it_is": "within 3% of the bulk's in at least one method"}}, "inside_the_film": {"about": "In r²SCAN. The shares of the conductance along [11-20] weigh each state by its projections on the atoms' spheres, which favour d orbitals.", "layers": 30, "spacings_of_the_top_layers_in_the_bulk_and_here_A": [[0.968, 0.825], [0.864, 0.812], [0.864, 0.983]], "percent_of_the_conductance_by_layer_from_the_top": [["Al", 1.3], ["Pt", 6.6], ["Al", 1.1], ["Pt", 6.2], ["Al", 0.8], ["Al", 1.0], ["Pt", 6.8], ["Al", 1.2], ["Pt", 6.9], ["Al", 1.1], ["Al", 1.0], ["Pt", 6.8], ["Al", 1.1], ["Pt", 7.0], ["Al", 1.0], ["Al", 1.0], ["Pt", 7.0], ["Al", 1.1], ["Pt", 6.8], ["Al", 1.0], ["Al", 1.1], ["Pt", 6.9], ["Al", 1.2], ["Pt", 6.8], ["Al", 1.0], ["Al", 0.8], ["Pt", 6.2], ["Al", 1.1], ["Pt", 6.6], ["Al", 1.3]], "surface_states": {"about": "States with over three quarters of their weight within 5 Å of the outermost atoms. We haven't tested which of them are topological.", "percent_of_the_conductance": 0, "percent_of_the_atoms_that_lie_there": 33}}, "structure_in_r²SCAN": {"repeat_A": [[4.2083, 0.0, 0.0], [2.1041, 3.6445, 0.0]], "currents'_directions": {"[11-20]": [1.0, 0.0, 0.0], "[1-100]": [0.0, -1.0, 0.0]}, "atoms_A": [["Al", 6.312, 1.215, 7.612], ["Pt", 2.104, -1.215, 8.437], ["Al", 4.208, 0.0, 9.249], ["Pt", 6.312, 1.215, 10.232], ["Al", 2.104, -1.215, 11.132], ["Al", 6.312, 1.215, 12.697], ["Pt", 2.104, -1.215, 13.656], ["Al", 4.208, 0.0, 14.515], ["Pt", 6.312, 1.215, 15.383], ["Al", 2.104, -1.215, 16.347], ["Al", 6.312, 1.215, 17.878], ["Pt", 2.104, -1.215, 18.843], ["Al", 4.208, 0.0, 19.701], ["Pt", 6.312, 1.215, 20.57], ["Al", 2.104, -1.215, 21.536], ["Al", 6.312, 1.215, 23.064], ["Pt", 2.104, -1.215, 24.03], ["Al", 4.208, 0.0, 24.899], ["Pt", 6.312, 1.215, 25.757], ["Al", 2.104, -1.215, 26.722], ["Al", 6.312, 1.215, 28.253], ["Pt", 2.104, -1.215, 29.217], ["Al", 4.208, 0.0, 30.085], ["Pt", 6.312, 1.215, 30.944], ["Al", 2.104, -1.215, 31.903], ["Al", 6.312, 1.215, 33.468], ["Pt", 2.104, -1.215, 34.368], ["Al", 4.208, 0.0, 35.351], ["Pt", 6.312, 1.215, 36.163], ["Al", 2.104, -1.215, 36.988]]}, "run_times": ["r²SCAN relaxation of a bulk crystal, in VASP, 2 runs (5 atoms): 61 to 203 s each on 16 vCPUs (AMD EPYC, Intel Xeon).", "r²SCAN bands of a bulk crystal, in VASP (5 atoms): 246 s on 32 vCPUs (AMD EPYC).", "PBEsol relaxation of a bulk crystal, in VASP, 2 runs (5 atoms): 23 to 69 s each on 16 vCPUs (AMD EPYC).", "PBEsol bands of a bulk crystal, in VASP (5 atoms): 150 s on 32 vCPUs (Intel Xeon).", "RPBE relaxation of a bulk crystal, in VASP, 2 runs (5 atoms): 21 to 86 s each on 16 vCPUs (AMD EPYC).", "RPBE bands of a bulk crystal, in VASP (5 atoms): 104 s on 32 vCPUs (AMD EPYC).", "PBEsol bands with spin–orbit coupling of a bulk crystal, in VASP (5 atoms): 819 s on 32 vCPUs (AMD EPYC).", "PBEsol relaxation of a film, in VASP, 2 runs (30 atoms): 324 to 1,633 s each on 32 vCPUs (AMD EPYC).", "r²SCAN relaxation of a film, in VASP (30 atoms): 662 s on 32 vCPUs (AMD EPYC).", "r²SCAN single point of a film, in VASP, 2 runs (30 atoms): 728 to 2,171 s each on 32 vCPUs (AMD EPYC).", "r²SCAN bands of a film, in VASP (30 atoms): 1,919 s on 32 vCPUs (AMD EPYC).", "r²SCAN single point of a bulk crystal, in VASP (5 atoms): 188 s on 16 vCPUs (AMD EPYC).", "PBEsol bands of a film, in VASP (30 atoms): 655 s on 32 vCPUs (AMD EPYC).", "PBEsol single point of a bulk crystal, in VASP (5 atoms): 92 s on 16 vCPUs (Intel Xeon).", "RPBE bands of a film, in VASP (30 atoms): 1,030 s on 32 vCPUs (AMD EPYC).", "RPBE single point of a bulk crystal, in VASP (5 atoms): 55 s on 16 vCPUs (Intel Xeon).", "PBEsol bands with spin–orbit coupling of a film, in VASP (30 atoms): 2,209 s on 32 vCPUs (AMD EPYC)."]}